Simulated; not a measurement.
{"formula": "Y2MnIr4Si3", "space_group": "P-4m2", "property": "electric field gradients and quadrupole couplings", "method": {"name": "r²SCAN", "program": "dft", "known_error": "These runs use the DFT code's usual PAW data, as the ground state did."}, "notes": ["The gradients are for atoms at rest. Vzz is the tensor's principal value of largest size. A coupling is the size of eQVzz/h, for the isotope's tabulated quadrupole moment Q (Stone, IAEA, INDC(NDS)-0833, 2021). A site's number counts its element's sites in the structure's order.", "Spin–orbit coupling is left out, which can move the gradients at and beside Ir. In our tests it moved some heavy elements' by next to nothing, and Bi's in Bi₂Se₃ by over half.", "The gradients are those of the magnetic state, whose order, uneven filling of the orbitals or slight distortion can give a site a gradient or an asymmetry that the structure's symmetry forbids. Where it makes a site's atoms differ, the largest is given. An NQR line leaves out the hyperfine field of that order, which would split it.", "The remaining notes are on the crystal's structure and ground state.", "r²SCAN can give a metal moments that are too large, or that the real one lacks, and can choose the wrong order."], "caution": "Some of these results are doubtful; see the notes after them.", "values": {"sites": {"Y": {"Vzz_1e21_V_per_m2": 3.2, "asymmetry": 0.15}, "Mn": {"Vzz_1e21_V_per_m2": 1.5, "asymmetry": 0.0, "isotope": "55Mn", "quadrupole_coupling_size_MHz": 12.0, "highest_NQR_line_MHz": 3.6}, "Ir1": {"Vzz_1e21_V_per_m2": 12.2, "asymmetry": 0.0, "Vzz_axis": "along c", "isotope": "191Ir", "quadrupole_coupling_size_MHz": 240, "highest_NQR_line_MHz": 120}, "Ir2": {"Vzz_1e21_V_per_m2": 9.14, "asymmetry": 0.0, "Vzz_axis": "along c", "isotope": "191Ir", "quadrupole_coupling_size_MHz": 180, "highest_NQR_line_MHz": 90.2}, "Ir3": {"Vzz_1e21_V_per_m2": 21.9, "asymmetry": 0.2, "Vzz_axis": "at right angles to c", "isotope": "191Ir", "quadrupole_coupling_size_MHz": 431, "highest_NQR_line_MHz": 217}, "Si1": {"Vzz_1e21_V_per_m2": -0.69, "asymmetry": 0.0}, "Si2": {"Vzz_1e21_V_per_m2": -2.38, "asymmetry": 0.03}}}, "structure": {"cell": {"a": 4.091, "c": 10.019}, "sites": [["Y", "2g", 0, 0.5, 0.2529], ["Mn", "1a", 0, 0, 0], ["Ir", "1c", 0.5, 0.5, 0.5], ["Ir", "1d", 0, 0, 0.5], ["Ir", "2g", 0, 0.5, 0.8645], ["Si", "1b", 0.5, 0.5, 0], ["Si", "2g", 0, 0.5, 0.6285]], "relaxed_in": "r²SCAN", "starting_structure": "a calculated one from the Alexandria database"}, "ground_state": {"method": "r²SCAN", "program": "dft", "energy_above_hull_meV_per_atom": 0, "magnetic_order": "antiferromagnetic"}, "notes_on_the_results": {"notes": ["By Löwdin's projections in the DFT code, Ir1's d orbitals hold 8.11 electrons, and dxy + dx²−y² − (dxz + dyz)/2 − dz² is −0.20, with z along the axis of Vzz; Ir2's d orbitals hold 8.11 electrons, and dxy + dx²−y² − (dxz + dyz)/2 − dz² is −0.18, with z along the axis of Vzz; Ir3's d orbitals hold 8.19 electrons, and dxy + dx²−y² − (dxz + dyz)/2 − dz² is −0.07, with z along the axis of Vzz. These counts move charge from anions to cations, so they compare only between sites with like neighbours, and to about 0.03 electron. A positive imbalance makes Vzz more positive, but uneven p orbitals, which aren't counted, often outweigh it.", "The gradient at Ir1, Ir2 and Ir3 is less sure than the known error says.", "At Y, Mn, Si1 and Si2, a coarser mesh of k-points may change the gradient by up to a quarter, or by 0.04 × 10²¹ V/m² where it is small."]}, "run_times": {"this_property": ["r²SCAN single point with electric field gradients (20 atoms, 576 k-points, spin-polarised): 85 s on 16 vCPUs (Intel Xeon).", "r²SCAN single point with electric field gradients on a coarser k-mesh as a check (20 atoms, 288 k-points, spin-polarised): 3.6 min on 4 vCPUs (Intel Xeon).", "r²SCAN single point (20 atoms, 288 k-points, spin-polarised): 61 s on 16 vCPUs (AMD EPYC).", "Together these used 53 vCPU-minutes."]}}